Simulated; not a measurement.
{"formula": "Zr2Br3Cl3", "space_group": "P-62m", "property": "phonon spectrum", "method": {"name": "harmonic phonons by finite displacements in r²SCAN+rVV10", "program": "The DFT code for the forces and phonopy 4.13 for the interpolation, with our own scripts for the force constants and sums", "known_error": "In our tests of r²SCAN on insulators without moments, the highest optical frequency at Γ, without any longitudinal shift, was typically 1.3% from the measured one (91 crystals) and the entropy at 298 K 1.2% (62), with nine in ten within about 6 and 4%, but one soft polar mode was 30% too low."}, "notes": ["The force constants are from frozen waves at 4 distinct wavevectors, on a superlattice that is at least 12 Å across.", "The LO–TO splitting is from Born charges and ε∞ found by perturbation theory with r²SCAN.", "The optical frequencies at Γ are without the shift of the longitudinal modes.", "The sums over the modes are given whether or not the crystal survives to each temperature, and leave out anharmonicity and thermal expansion.", "An instability between the calculated wavevectors could be missed, as could a weak one to a uniform strain.", "The Debye temperature is that of a Debye spectrum with the same mean frequency, and can lie far from the usual one, which rests on the sound waves.", "A negative frequency is an imaginary one.", "Wavevectors q are in the reciprocal axes of the conventional cell."], "caution": "Some of these results are doubtful; see the notes after them.", "structure": {"cell": {"a": 6.585, "c": 6.156}, "sites": [["Zr", "2e", 0, 0, 0.2638], ["Br", "3f", 0.3295, 0, 0], ["Cl", "3g", 0.6851, 0, 0.5]], "relaxed_in": "r²SCAN+rVV10", "starting_structure": "a calculated one from the Open Quantum Materials Database"}, "values": {"has_imaginary_modes": false, "highest_frequency_cm-1": 332, "optical_frequencies_at_gamma_cm-1": [58, 78, 80, 80, 94, 94, 105, 105, 140, 140, 160, 162, 200, 200, 214, 214, 220, 246, 312, 312, 315], "highest_longitudinal_frequency_at_gamma_cm-1": 331, "frequencies_at_zone_boundary_cm-1": {"M": [22, 33, 36, 47, 65, 78, 86, 95, 98, 109, 110, 137, 139, 159, 161, 201, 203, 214, 215, 219, 240, 311, 317, 332], "A": [40, 40, 44, 44, 69, 70, 96, 96, 108, 109, 109, 117, 140, 140, 187, 187, 201, 229, 229, 258, 259, 309, 309, 326], "L": [48, 48, 48, 53, 59, 60, 90, 98, 106, 108, 111, 115, 141, 143, 189, 193, 200, 229, 232, 243, 254, 310, 314, 316]}, "dispersion_cm-1": {"(ζ, 0, 0)": {"ζ = 0": [0, 0, 0, 58, 78, 80, 82, 94, 94, 105, 106, 140, 140, 160, 162, 200, 205, 214, 214, 220, 246, 312, 315, 331], "ζ = 1/8*": [8, 11, 18, 55, 75, 82, 82, 94, 94, 106, 107, 140, 140, 160, 162, 200, 205, 214, 214, 219, 245, 312, 314, 331], "ζ = 1/4*": [15, 21, 33, 48, 71, 80, 84, 94, 96, 107, 108, 139, 140, 159, 162, 200, 204, 214, 214, 219, 243, 312, 315, 331], "ζ = 3/8*": [20, 28, 40, 43, 67, 79, 86, 95, 97, 108, 109, 138, 139, 159, 161, 200, 203, 214, 215, 219, 241, 311, 316, 332], "ζ = 1/2": [22, 33, 36, 47, 65, 78, 86, 95, 98, 109, 110, 137, 139, 159, 161, 201, 203, 214, 215, 219, 240, 311, 317, 332]}, "(ζ, ζ, 0)": {"ζ = 0": [0, 0, 0, 58, 78, 80, 82, 94, 94, 105, 106, 140, 140, 160, 162, 200, 205, 214, 214, 220, 246, 312, 315, 331], "ζ = 1/6*": [17, 24, 36, 45, 69, 80, 84, 95, 96, 108, 108, 138, 139, 159, 162, 200, 204, 214, 214, 219, 242, 312, 315, 331], "ζ = 1/4*": [22, 33, 39, 43, 65, 80, 84, 96, 97, 109, 110, 138, 139, 159, 161, 200, 203, 214, 215, 219, 240, 311, 320, 329], "ζ = 1/3*": [23, 32, 42, 42, 63, 82, 82, 97, 97, 110, 110, 138, 138, 159, 161, 201, 201, 215, 215, 219, 240, 311, 325, 325], "ζ = 1/2": [22, 33, 36, 47, 65, 78, 86, 95, 98, 109, 110, 137, 139, 159, 161, 201, 203, 214, 215, 219, 240, 311, 317, 332]}, "(0, 0, ζ)": {"ζ = 0": [0, 0, 0, 58, 78, 80, 80, 94, 94, 105, 105, 140, 140, 160, 177, 200, 200, 214, 214, 224, 246, 312, 312, 315], "ζ = 1/8*": [-11, -11, 39, 59, 78, 78, 78, 89, 89, 109, 109, 140, 140, 151, 186, 196, 196, 217, 217, 227, 248, 311, 311, 316], "ζ = 1/4*": [-9, -9, 62, 71, 71, 71, 76, 87, 87, 112, 112, 138, 140, 140, 191, 191, 196, 223, 223, 239, 254, 310, 310, 319], "ζ = 3/8*": [23, 23, 58, 58, 66, 73, 92, 92, 94, 111, 111, 127, 140, 140, 188, 188, 200, 227, 227, 252, 259, 310, 310, 324], "ζ = 1/2": [40, 40, 44, 44, 69, 70, 96, 96, 108, 109, 109, 117, 140, 140, 187, 187, 201, 229, 229, 258, 259, 309, 309, 326]}}, "density_of_states": {"bin_width_cm-1": 20, "percent_of_modes": [1, 6, 8, 10, 11, 9, 6, 6, 1, 10, 6, 8, 5, 0, 0, 10, 2]}, "mean_frequency_cm-1": 153, "mean_frequency_by_element_cm-1": {"Zr": 170, "Br": 114, "Cl": 180}, "debye_temperature_of_the_mean_frequency_K": 293, "widest_gap_cm-1": 50, "branch_groups": [{"branches": 17, "range_cm-1": [0, 205], "kinetic_energy_percent": {"Br": 50, "Cl": 31, "Zr": 19}}, {"branches": 4, "range_cm-1": [214, 259], "kinetic_energy_percent": {"Zr": 48, "Cl": 39, "Br": 14}}, {"branches": 3, "range_cm-1": [309, 332], "kinetic_energy_percent": {"Cl": 73, "Zr": 26}}], "zero_point_energy_meV_per_atom": 28.4, "vibrational_free_energy_meV_per_atom": {"50 K": 27, "100 K": 21, "200 K": -3, "298 K": -38, "600 K": -188, "1000 K": -446}, "vibrational_entropy_J_per_K_mol_atoms": {"50 K": 6.7, "100 K": 15.8, "200 K": 29.5, "298 K": 38.6, "600 K": 55.5, "1000 K": 68.1}, "isochoric_heat_capacity_J_per_K_mol_atoms": {"50 K": 9.6, "100 K": 16.8, "200 K": 22.1, "298 K": 23.5, "600 K": 24.6, "1000 K": 24.8}, "isochoric_specific_heat_at_298_K_J_per_g_K": 0.356, "mean_on_site_force_constant_N_per_m": {"Zr": 200, "Br": 79, "Cl": 87}, "rms_displacement_along_one_axis_at_298_K_Å": null, "rms_displacement_along_one_axis_at_0_K_Å": null, "rms_displacement_by_axis_at_298_K_Å": null}, "ground_state": {"method": "r²SCAN+rVV10", "program": "dft", "energy_above_hull_meV_per_atom": 11, "magnetic_order": "none"}, "notes_on_the_results": {"notes": ["No mode is imaginary at the wavevectors that were calculated. Between them the interpolation dips to 12i cm⁻¹ in a few modes, which is probably its own error. Calculated directly at q = (0, 0, 1/5), where it gave 12i, the lowest mode is 13 cm⁻¹.", "The zone's boundary is listed only where a wave doubles the cell. The softest mode there has 45% of its kinetic energy on Br, 35% on Zr and 19% on Cl, and moves the atoms mostly along c.", "The displacements are unsettled and may be far off, and the sums at 50 to 200 K are less sure than the rest, since they rest on the longest waves, which the interpolation makes too soft.", "The dispersion's lines are in the reciprocal axes of the conventional cell, and run from Γ up to the wave that doubles the primitive cell. A point with * is interpolated, which is least sure for the lowest branches, and can make a real mode imaginary. At ζ = 0 the longitudinal modes have their shift for that direction. Here the interpolation may well make the lowest modes too soft.", "The remaining notes are on the crystal's structure and ground state.", "In r²SCAN+rVV10, a gap as narrow as this crystal's is often half the real one, or less."]}, "run_times": {"this_property": ["r²SCAN+rVV10 single point, 2 runs (8 atoms): 32 s (384 k-points) and 51 s (490 k-points) on 4 vCPUs (Intel Xeon).", "r²SCAN+rVV10 single point, 27 runs: from 16 s (8 atoms, 384 k-points) to 2.5 min (40 atoms, 98 k-points) on 16 vCPUs, summing to 22 min.", "r²SCAN DFPT permittivity and Born charges with their ground state (8 atoms, 6×6×6 k-mesh, 1,053-point k-mesh for the density and further k-points of its own for the field's response): 3.2 min on 16 vCPUs (Intel Xeon).", "phonopy, phonon spectrum and thermal properties from given force constants (8 atoms): 3 s on 4 vCPUs (Intel Xeon).", "phonopy, phonon density of states from given force constants (8 atoms): 2 s on 4 vCPUs (Intel Xeon).", "phonopy, phonon dispersion from given force constants (8 atoms): 2 s on 4 vCPUs (Intel Xeon).", "Together these used 6.8 vCPU-hours."]}}